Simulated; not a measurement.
{"formula": "SnVTe4", "space_group": "C2/m", "property": "band gap", "method": {"name": "HSE06, without phonons or spin–orbit coupling", "program": "dft", "known_error": "In our tests HSE06 left no gap in two magnets that are measured to have one of about 1 eV or more."}, "notes": ["The calculation keeps the crystal's symmetry, so it could miss a gap that needs orbitals or charges to order, or atoms to pair.", "The remaining notes are on the crystal's structure and ground state.", "r²SCAN+rVV10 can give a metal moments that are too large, or that the real one lacks, and can choose the wrong order."], "values": {"band_gap_eV": 0.0}, "structure": {"cell": {"a": 13.092, "b": 3.78, "c": 7.239, "beta": 100.79}, "sites": [["Sn", "2a", 0, 0, 0], ["V", "2d", 0, 0.5, 0.5], ["Te", "4i", 0.1252, 0, 0.3814], ["Te", "4i", 0.3671, 0, 0.1603]], "relaxed_in": "r²SCAN+rVV10", "starting_structure": "a calculated one from the Alexandria database"}, "ground_state": {"method": "r²SCAN+rVV10", "program": "dft", "energy_above_hull_meV_per_atom": 92, "band_gap_eV": 0.0, "band_gap_with_spin_orbit_eV": 0.0, "magnetic_order": "antiferromagnetic"}, "run_times": {"this_property": ["HSE06 single point with band energies (12 atoms, 54 k-points, bands at 9 k-points, spin-polarised): 2.0 min on 16 vCPUs (AMD EPYC).", "HSE06 single point with band energies (12 atoms, 54 k-points, bands at 9 k-points, spin-polarised): 84 s on 32 vCPUs (AMD EPYC).", "PBEsol+U single point, 6 runs (12 atoms, 12 k-points, spin-polarised): 8 to 11 s each on 4 vCPUs (Intel Xeon), summing to 55 s.", "PBEsol+U search for the lowest filling of the orbitals (12 atoms, 12 k-points, spin-polarised, light settings): 7.3 min on 4 vCPUs (Intel Xeon).", "Together these used 1.8 vCPU-hours."]}}